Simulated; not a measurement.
{"formula": "Sc4TcTl3", "space_group": "P4/mmm", "property": "Bader charges", "method": {"name": "r²SCAN, with Bader's analysis of the density", "program": "our DFT code", "known_error": "In our tests on over 100 crystals, our DFT code's and VASP's mean charges of an element differed by 0.01 e in the median, and by about 0.3 e at most, in perchlorates, where our DFT code's match a calculation with all the electrons."}, "notes": ["Sites are numbered by element in the order of the structure's list, and are given only where an element's atoms differ by 0.05 e or more.", "A Bader charge is not an oxidation state: in a salt it's usually smaller, and in an alloy it also counts how the atoms share the space.", "Our own script averages the atoms' charges, and gives any maximum of the density on a bond between two like atoms of a non-metal or metalloid to those atoms.", "Electrons between the atoms, as in an electride, count as an atom's unless the density has a maximum there.", "The values leave out spin–orbit coupling."], "caution": "The crystal's structure or ground state is in some doubt; see the notes after the results.", "values": {"mean_charges_e": {"Sc": 1.4, "Tc": -1.73, "Tl": -1.29}, "charges_of_unlike_sites_e": {"Sc1": 1.43, "Sc2": 1.37, "Tl1": -1.38, "Tl2": -1.24}, "mean_basin_volumes_Å3": {"Sc": 12.5, "Tc": 26.1, "Tl": 31.7}}, "structure": {"cell": {"a": 3.392, "c": 14.887}, "sites": [["Sc", "2g", 0, 0, 0.0982], ["Sc", "2g", 0, 0, 0.3636], ["Tc", "1c", 0.5, 0.5, 0], ["Tl", "1d", 0.5, 0.5, 0.5], ["Tl", "2h", 0.5, 0.5, 0.2288]], "relaxed_in": "r²SCAN", "starting_structure": "a calculated one from the Alexandria database"}, "ground_state": {"method": "r²SCAN", "program": "our DFT code", "energy_above_hull_meV_per_atom": 0, "magnetic_order": "antiferromagnetic", "kind_of_order_is_decided_in_this_method": false}, "notes_on_the_results": {"notes": ["The remaining notes are on the crystal's structure and ground state.", "The magnetic order is undecided, since the lowest states are too close to rank with confidence. DFT often gives a metal weak moments that the real one lacks, so this one's may not be real."]}, "run_times": {"this_property": ["Our DFT code, r²SCAN single point with Bader charges (8 atoms, 512 k-points, spin-polarised): 3.3 min on 4 vCPUs (Intel Xeon)."]}}